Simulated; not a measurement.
{"formula": "Li3TaO4", "space_group": "P2/c", "property": "effective masses", "method": {"name": "r²SCAN without spin–orbit coupling or phonons, as the bare bands' conductivity masses, averaged over each edge's carriers at 300 K", "program": "The DFT code and BoltzTraP2 26.3.1", "known_error": "In our tests against HSE06 with spin–orbit coupling, r²SCAN's mean masses were 8% off for the electrons of 12 semiconductors and 13% off for the holes of nine, which were mostly too light."}, "notes": ["A carrier's mass is the harmonic mean over directions.", "The distance to the next band is the least at one k-point, among the states within 0.1 eV of the edge.", "Coordinates of k are in the reciprocal axes of the conventional cell.", "The remaining notes are on the crystal's structure and ground state.", "A crystal with this formula and space group has been made, but this one began from another, predicted structure, and needn't have the same arrangement of atoms.", "In a wide-gap oxide of Ti, V, Nb, Ta, Mo or W, the gap in r²SCAN is typically 0 to 15% below the measured edge of absorption, by our tests."], "values": {"electron_mass_mₑ": 1.6, "electron_masses_by_direction_mₑ": {"at 19° from the normal to the ab plane": 1.2, "along b": 1.5, "at 19° from a": 2.6}, "electron_density_of_states_mass_mₑ": 1.7, "effective_density_of_conduction_states_at_300_K_per_cm3": 5.7e+19, "conduction_bottom_at": "Γ", "distance_to_the_next_conduction_band_eV": 0.0, "hole_mass_mₑ": 2.8, "hole_masses_by_direction_mₑ": {"at 4° from the normal to the bc plane": 1.4, "at 4° from c": 4.2, "along b": 8.8}, "hole_density_of_states_mass_mₑ": 7.0, "effective_density_of_valence_states_at_300_K_per_cm3": 4.6e+20, "valence_top_at": "near k = (0.08, 0.03, −0.25)", "distance_to_the_next_valence_band_eV": 0.03}, "structure": {"cell": {"a": 5.106, "b": 6.03, "c": 5.107, "beta": 108.66}, "sites": [["Li", "2e", 0, 0.082, 0.25], ["Li", "2e", 0, 0.6318, 0.25], ["Li", "2f", 0.5, 0.8753, 0.25], ["Ta", "2f", 0.5, 0.3444, 0.25], ["O", "4g", 0.2569, 0.1366, 0.019], ["O", "4g", 0.276, 0.3921, 0.4997]], "relaxed_in": "r²SCAN", "starting_structure": "a calculated one from the Open Quantum Materials Database"}, "ground_state": {"method": "r²SCAN", "program": "dft", "energy_above_hull_meV_per_atom": 0, "magnetic_order": "none"}, "run_times": {"this_property": ["r²SCAN single point with band energies, 5 runs (16 atoms, 60 k-points): from 5 s (bands at 120 k-points) to 10 s (bands at 320 k-points) on 16 vCPUs, summing to 40 s.", "r²SCAN single point with band energies (16 atoms, 60 k-points, bands at 1 k-point): 7 s on 4 vCPUs (AMD EPYC).", "BoltzTraP2, band interpolation and Boltzmann transport (16 atoms, 8 bands, 627 irreducible k-points): 16 s on 4 vCPUs (Intel Xeon).", "Together these used 12 vCPU-minutes."]}}